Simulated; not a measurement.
{"material": "amorphous B₀.₈Si₀.₂O₁.₆ on monolayer MoS₂", "family": "amorphous insulators on monolayer channels", "design": {"channel": "MoS2", "host": "B", "guest": "Si", "share": 0.2, "nitrogen": 0}, "what": "one periodic stack of amorphous B₀.₈Si₀.₂O₁.₆ and monolayer MoS₂, with two interfaces", "formula": "Mo12B44H8O92S24Si11", "method": "A stack is periodic, with one perfect trigonal prismatic sheet of 12 formula units between the two faces of a film of the insulator. The film was melted and quenched alone by the learned potential PET-MAD, with every mass set to 25 u, and four hydrogens on each face, which extra anions balance (two H₂O in an oxide). Restraints kept it within 21 Å, the anions apart, and each hydrogen on an anion near its face. That potential, with D3's dispersion, laid the sheet on the film and set the stack's height. Then r²SCAN+rVV10 relaxed its atoms for up to about eight steps at Γ, and r²SCAN at one other k-point lined up the sheet and the film's middle by the potentials at their atoms. The insulator's edges are medians over 6 cells of the glass alone, which PET-MAD quenched and r²SCAN relaxed. They are from PBE0 with 1/ε∞ of exact exchange, in one snapshot of PET-MAD's zero-point and 300 K vibrations. The sheet is cut from the 2H crystal, as r²SCAN+rVV10 relaxes that. Its edges are the free sheet's in HSE06, each moved as spin–orbit coupling moves r²SCAN's. The code is our DFT code, but for the crystal, the spin–orbit shifts and the glass's ε∞, which are VASP's.", "check_against_measurements": {"summary": "This method failed its check, against 20 barriers for holes by photoemission on MoS₂ and WS₂ of one or more layers. A change of insulator was 1.31 eV off (root mean square), where 0.5 was allowed and predicting no change gives 1.28. The values were 1.0 eV off, and the worst, one each of TiO₂ and ZnO, 2.5 eV. Three changes of channel on silica were 0.95 eV off, against 0.57. Six conduction edges by internal photoemission were from 0.4 eV too low to 1.4 eV too high. These figures are from before hydrogen was tethered to the anions in the melt. The channel's gap, which the barrier for electrons subtracts, is unchecked, as are the density, the permittivity and the bonds.", "properties": {}}, "caveats": ["The barriers rest on the dipoles of the film's faces, which the potential and the assumed amount of hydrogen set, and the standard errors leave that out. The potential feels no long-range field, and nothing keeps a film unpolarised. So a stack's barriers are for the film's middle, between faces whose own can differ by 2 eV. An insulator that is grown on a sheet may meet it quite differently, and its screening of the sheet's gap isn't included.", "A stack has a gap if r²SCAN gives it over 0.3 eV at its one k-point. The others are averaged in, and the mean is unsound if they are the majority.", "By our own rule, a cell is partly crystallised if its cations' strongest Bragg peak is over half a perfect crystal's. Glassy ones have 0.15 to 0.4 of it, and some lie between.", "The hybrid's gaps of these glasses can miss those of real films by about 2 eV either way. Silica's is 9.9 eV against a measured 8.9 (Afanas'ev and Stesmans, 2000).", "The quick quench leaves defects in some films, such as molecules of water, or silicon with under four anions."], "this_stack": {"electron_barrier_ev": 3.273, "hole_barrier_ev": 5.022, "r2scan_gap_at_one_k_point_ev": 2.134}, "mean_of_all_stacks": {"electron_barrier_ev": 3.553, "hole_barrier_ev": 4.742, "percent_with_a_gap": 93.75}, "partly_crystallised": false, "strongest_bragg_peak_of_the_cations": 0.152, "closest_pair_across_without_hydrogen": {"atoms": "S–O", "angstrom": 3.09}, "hydrogens_on_no_anion": 0, "oxygens_with_two_or_more_hydrogens": 1, "silicons_with_under_four_anions": 0, "quench_ps": 14.1, "structure_from_learned_potential": {"lattice_angstrom": [[11.0, 0.0, 0.0], [-5.5, 9.526, 0.0], [0.0, 0.0, 27.771]], "sites_fractional": [["Mo", 0.1583, 0.6607, 0.0543], ["S", 0.8253, 0.3267, 0.9982], ["S", 0.8253, 0.3279, 0.1104], ["Mo", 0.3258, 0.9941, 0.0541], ["S", 0.9922, 0.6602, 0.9979], ["S", 0.9915, 0.6615, 0.1099], ["Mo", 0.1587, 0.1613, 0.054], ["S", 0.8266, 0.8294, 0.9976], ["S", 0.8254, 0.8251, 0.1088], ["Mo", 0.3256, 0.4943, 0.0537], ["S", 0.9915, 0.1619, 0.9985], ["S", 0.9927, 0.1615, 0.1105], ["Mo", 0.4912, 0.8273, 0.0541], ["S", 0.1581, 0.4941, 0.9982], ["S", 0.1596, 0.4944, 0.1095], ["Mo", 0.4922, 0.3273, 0.0539], ["S", 0.1596, 0.9948, 0.9978], ["S", 0.158, 0.9938, 0.1098], ["Mo", 0.6585, 0.6604, 0.0529], ["S", 0.3257, 0.3277, 0.9979], ["S", 0.3261, 0.3283, 0.1097], ["Mo", 0.8259, 0.9944, 0.0543], ["S", 0.4911, 0.6616, 0.9976], ["S", 0.4928, 0.6608, 0.1096], ["Mo", 0.6589, 0.1614, 0.0543], ["S", 0.324, 0.8263, 0.9985], ["S", 0.3249, 0.8276, 0.1104], ["Mo", 0.825, 0.4935, 0.054], ["S", 0.4929, 0.1607, 0.9981], ["S", 0.4924, 0.1619, 0.1101], ["Mo", 0.9923, 0.8272, 0.0534], ["S", 0.6583, 0.4928, 0.9976], ["S", 0.6582, 0.4953, 0.1095], ["Mo", 0.9917, 0.3275, 0.0544], ["S", 0.6589, 0.9948, 0.9984], ["S", 0.6585, 0.9944, 0.1104], ["O", 0.5636, 0.5829, 0.7532], ["B", 0.0232, 0.662, 0.6044], ["Si", 0.4787, 0.7637, 0.553], ["Si", 0.0231, 0.0292, 0.3532], ["O", 0.6522, 0.1992, 0.2302], ["O", 0.2097, 0.6563, 0.4624], ["O", 0.6986, 0.8168, 0.4399], ["O", 0.2493, 0.3495, 0.5638], ["B", 0.3043, 0.2774, 0.5861], ["O", 0.0393, 0.1257, 0.8915], ["O", 0.8843, 0.9656, 0.3869], ["O", 0.6113, 0.0113, 0.8181], ["B", 0.6407, 0.9223, 0.7913], ["O", 0.7666, 0.8435, 0.2839], ["O", 0.4688, 0.3045, 0.8347], ["Si", 0.7926, 0.3919, 0.4272], ["B", 0.5701, 0.3535, 0.3599], ["B", 0.2164, 0.5364, 0.4615], ["B", 0.9889, 0.1451, 0.752], ["O", 0.4112, 0.1894, 0.759], ["O", 0.1609, 0.8927, 0.6883], ["B", 0.3902, 0.4002, 0.3346], ["O", 0.8971, 0.7719, 0.5015], ["O", 0.3742, 0.3284, 0.2924], ["O", 0.9205, 0.0529, 0.7168], ["O", 0.8394, 0.9364, 0.2042], ["B", 0.4869, 0.783, 0.3594], ["O", 0.4456, 0.9313, 0.9044], ["O", 0.6213, 0.8002, 0.8125], ["O", 0.0337, 0.924, 0.5638], ["O", 0.555, 0.8097, 0.5019], ["O", 0.3551, 0.8571, 0.683], ["O", 0.4268, 0.1769, 0.2466], ["B", 0.2228, 0.7284, 0.8129], ["O", 0.2192, 0.469, 0.4199], ["O", 0.6984, 0.4315, 0.2186], ["B", 0.4499, 0.2621, 0.285], ["Si", 0.9151, 0.6974, 0.4538], ["O", 0.5184, 0.5447, 0.6557], ["B", 0.2131, 0.3865, 0.7461], ["B", 0.2721, 0.6565, 0.2483], ["O", 0.925, 0.4112, 0.3962], ["O", 0.3949, 0.0849, 0.6749], ["O", 0.9653, 0.1127, 0.8004], ["B", 0.7741, 0.3042, 0.7418], ["B", 0.2679, 0.8341, 0.5767], ["O", 0.4379, 0.3425, 0.6051], ["B", 0.7914, 0.9278, 0.7246], ["O", 0.8661, 0.3943, 0.2578], ["B", 0.1726, 0.0059, 0.5749], ["O", 0.5253, 0.0602, 0.4362], ["B", 0.4846, 0.8843, 0.2368], ["O", 0.6894, 0.9584, 0.7461], ["B", 0.171, 0.4829, 0.8212], ["B", 0.3034, 0.9468, 0.6823], ["O", 0.6056, 0.8277, 0.5942], ["O", 0.6698, 0.4584, 0.8799], ["O", 0.0438, 0.9119, 0.3258], ["O", 0.2816, 0.0713, 0.8293], ["O", 0.4884, 0.413, 0.3682], ["O", 0.4436, 0.979, 0.2269], ["B", 0.6591, 0.1146, 0.4539], ["O", 0.2639, 0.9545, 0.5715], ["O", 0.1085, 0.1411, 0.2417], ["O", 0.7337, 0.8704, 0.6722], ["O", 0.0057, 0.3889, 0.3205], ["B", 0.2013, 0.9384, 0.8101], ["O", 0.8738, 0.4182, 0.7175], ["O", 0.7385, 0.6412, 0.8228], ["B", 0.4986, 0.4128, 0.646], ["O", 0.3179, 0.4058, 0.7156], ["O", 0.1616, 0.1145, 0.3884], ["Si", 0.461, 0.5559, 0.7087], ["O", 0.9505, 0.8326, 0.2458], ["O", 0.6699, 0.3706, 0.3911], ["O", 0.1699, 0.5421, 0.2256], ["O", 0.2442, 0.1328, 0.4745], ["O", 0.2013, 0.8289, 0.8342], ["O", 0.9447, 0.6772, 0.5695], ["Si", 0.6849, 0.7124, 0.7836], ["O", 0.0808, 0.7676, 0.4429], ["O", 0.5542, 0.7626, 0.3221], ["O", 0.1252, 0.9196, 0.7697], ["B", 0.1997, 0.7605, 0.4389], ["O", 0.2448, 0.4875, 0.7809], ["O", 0.0179, 0.1412, 0.3179], ["O", 0.3967, 0.7454, 0.2263], ["Si", 0.9895, 0.197, 0.8508], ["O", 0.5182, 0.9154, 0.3727], ["O", 0.3882, 0.8379, 0.5621], ["O", 0.6765, 0.6658, 0.9032], ["B", 0.8112, 0.8435, 0.412], ["B", 0.0889, 0.8327, 0.7305], ["O", 0.0998, 0.3641, 0.8474], ["O", 0.0952, 0.7621, 0.2809], ["B", 0.961, 0.792, 0.5452], ["O", 0.5414, 0.3572, 0.6819], ["O", 0.8391, 0.1776, 0.8675], ["O", 0.174, 0.6033, 0.8361], ["O", 0.2196, 0.1372, 0.5909], ["B", 0.6445, 0.8455, 0.2873], ["O", 0.308, 0.866, 0.4143], ["O", 0.1491, 0.5879, 0.7009], ["B", 0.8523, 0.8736, 0.2442], ["O", 0.2133, 0.472, 0.5035], ["B", 0.2029, 0.123, 0.4331], ["Si", 0.7204, 0.1746, 0.8319], ["O", 0.8063, 0.275, 0.7863], ["O", 0.7412, 0.2555, 0.4608], ["B", 0.6566, 0.8881, 0.4689], ["B", 0.3105, 0.5332, 0.383], ["O", 0.4248, 0.6807, 0.7053], ["O", 0.1645, 0.7142, 0.598], ["O", 0.9957, 0.6919, 0.7329], ["O", 0.8391, 0.5295, 0.4599], ["O", 0.7124, 0.03, 0.4658], ["O", 0.0843, 0.2785, 0.7387], ["O", 0.5496, 0.2765, 0.3185], ["O", 0.8489, 0.7425, 0.4099], ["O", 0.3972, 0.6742, 0.3876], ["O", 0.6148, 0.9237, 0.2559], ["B", 0.0269, 0.836, 0.2851], ["B", 0.693, 0.5892, 0.8681], ["B", 0.9468, 0.3428, 0.2765], ["B", 0.449, 0.9437, 0.4086], ["O", 0.0561, 0.6142, 0.3489], ["O", 0.2482, 0.6786, 0.2953], ["B", 0.6654, 0.8468, 0.6349], ["O", 0.9687, 0.2481, 0.2521], ["O", 0.3094, 0.4579, 0.3435], ["O", 0.2955, 0.7638, 0.7703], ["O", 0.8054, 0.8199, 0.7481], ["Si", 0.4987, 0.2129, 0.7094], ["O", 0.3982, 0.5971, 0.56], ["B", 0.74, 0.3415, 0.2355], ["B", 0.3874, 0.1877, 0.8069], ["Si", 0.3032, 0.7165, 0.7154], ["O", 0.6319, 0.2348, 0.8584], ["B", 0.0344, 0.18, 0.2705], ["B", 0.2888, 0.474, 0.5423], ["O", 0.9548, 0.5838, 0.6435], ["B", 0.5909, 0.3335, 0.8572], ["B", 0.1321, 0.6852, 0.3088], ["O", 0.6439, 0.218, 0.7228], ["B", 0.5103, 0.1215, 0.2345], ["Si", 0.9923, 0.5687, 0.6986], ["B", 0.9947, 0.4713, 0.3548], ["H", 0.1025, 0.1592, 0.2082], ["H", 0.1876, 0.5331, 0.1921], ["H", 0.7681, 0.9625, 0.2077], ["H", 0.7706, 0.528, 0.2229], ["H", 0.4963, 0.947, 0.8744], ["H", 0.1242, 0.1234, 0.8851], ["H", 0.3541, 0.9133, 0.8945], ["H", 0.6928, 0.7555, 0.8918]]}, "structure_after_r2scan": {"lattice_angstrom": [[11.0, 0.0, 0.0], [-5.5, 9.526, 0.0], [0.0, 0.0, 27.771]], "sites_fractional": [["Mo", 0.0872, 0.6269, 0.0579], ["S", 0.753, 0.2932, 0.0018], ["S", 0.7545, 0.294, 0.1142], ["Mo", 0.2537, 0.96, 0.0584], ["S", 0.92, 0.6266, 0.0018], ["S", 0.9205, 0.6267, 0.1143], ["Mo", 0.0865, 0.1265, 0.0581], ["S", 0.7537, 0.7937, 0.0019], ["S", 0.7526, 0.7913, 0.114], ["Mo", 0.2535, 0.46, 0.0579], ["S", 0.9197, 0.126, 0.0018], ["S", 0.9207, 0.1281, 0.1142], ["Mo", 0.4206, 0.7937, 0.0583], ["S", 0.0871, 0.4602, 0.0015], ["S", 0.0865, 0.4598, 0.1139], ["Mo", 0.4205, 0.2933, 0.0584], ["S", 0.0872, 0.9601, 0.0019], ["S", 0.0866, 0.9599, 0.1145], ["Mo", 0.5864, 0.6259, 0.0577], ["S", 0.2539, 0.293, 0.002], ["S", 0.2531, 0.2931, 0.1145], ["Mo", 0.7539, 0.9601, 0.0585], ["S", 0.42, 0.6272, 0.0017], ["S", 0.4201, 0.6263, 0.1142], ["Mo", 0.5874, 0.1267, 0.0585], ["S", 0.2544, 0.7941, 0.0019], ["S", 0.2535, 0.7931, 0.1145], ["Mo", 0.7533, 0.4601, 0.0581], ["S", 0.4208, 0.1266, 0.0021], ["S", 0.4206, 0.1267, 0.1147], ["Mo", 0.9203, 0.7932, 0.0581], ["S", 0.5864, 0.4592, 0.0019], ["S", 0.5869, 0.4603, 0.1144], ["Mo", 0.9203, 0.2934, 0.0577], ["S", 0.588, 0.9607, 0.0023], ["S", 0.5874, 0.96, 0.1149], ["O", 0.572, 0.59, 0.7513], ["B", 0.0389, 0.6743, 0.6037], ["Si", 0.5017, 0.7725, 0.5536], ["Si", 0.0175, 0.0021, 0.3448], ["O", 0.6899, 0.2255, 0.2365], ["O", 0.2259, 0.695, 0.4649], ["O", 0.7097, 0.8106, 0.4398], ["O", 0.2689, 0.3578, 0.552], ["B", 0.3233, 0.2908, 0.5783], ["O", 0.0671, 0.152, 0.8936], ["O", 0.8783, 0.9396, 0.3785], ["O", 0.6227, 0.0274, 0.8187], ["B", 0.6496, 0.9373, 0.7915], ["O", 0.7555, 0.81, 0.2783], ["O", 0.5172, 0.3214, 0.8246], ["Si", 0.8007, 0.3905, 0.4252], ["B", 0.5691, 0.3707, 0.376], ["B", 0.2194, 0.5682, 0.464], ["B", 0.0144, 0.1542, 0.7516], ["O", 0.4248, 0.2033, 0.7512], ["O", 0.1896, 0.9223, 0.6861], ["B", 0.394, 0.4147, 0.3435], ["O", 0.9252, 0.7712, 0.495], ["O", 0.3993, 0.3568, 0.3004], ["O", 0.9442, 0.053, 0.7188], ["O", 0.859, 0.962, 0.2095], ["B", 0.5036, 0.7837, 0.3639], ["O", 0.4518, 0.8404, 0.8976], ["O", 0.6096, 0.8052, 0.809], ["O", 0.0571, 0.9343, 0.5556], ["O", 0.5835, 0.8274, 0.5039], ["O", 0.3745, 0.8728, 0.6796], ["O", 0.4757, 0.2233, 0.2562], ["B", 0.2427, 0.7459, 0.8097], ["O", 0.2032, 0.4937, 0.4218], ["O", 0.7485, 0.4605, 0.2198], ["B", 0.4825, 0.2969, 0.2959], ["Si", 0.9393, 0.6998, 0.4462], ["O", 0.5346, 0.5617, 0.6528], ["B", 0.2253, 0.3985, 0.7418], ["B", 0.3039, 0.672, 0.2509], ["O", 0.8758, 0.3788, 0.377], ["O", 0.427, 0.1033, 0.6684], ["O", 0.0042, 0.1291, 0.8004], ["B", 0.7926, 0.3268, 0.7428], ["B", 0.2856, 0.8403, 0.5753], ["O", 0.4511, 0.361, 0.6009], ["B", 0.8115, 0.9381, 0.7299], ["O", 0.926, 0.4056, 0.2384], ["B", 0.1954, 0.016, 0.5677], ["O", 0.5589, 0.0683, 0.4393], ["B", 0.5115, 0.9137, 0.248], ["O", 0.7195, 0.9838, 0.7494], ["B", 0.1854, 0.497, 0.8173], ["B", 0.3296, 0.9681, 0.6783], ["O", 0.6225, 0.8335, 0.5967], ["O", 0.6704, 0.4657, 0.8849], ["O", 0.0386, 0.8827, 0.3192], ["O", 0.3219, 0.0921, 0.8258], ["O", 0.4785, 0.4217, 0.3813], ["O", 0.4753, 0.0135, 0.2421], ["B", 0.6959, 0.1221, 0.4542], ["O", 0.2844, 0.9614, 0.5673], ["O", 0.1585, 0.1386, 0.2428], ["O", 0.7448, 0.8742, 0.6759], ["O", 0.0072, 0.3704, 0.3125], ["B", 0.2309, 0.9603, 0.8076], ["O", 0.8962, 0.4457, 0.7216], ["O", 0.7216, 0.6464, 0.829], ["B", 0.5146, 0.4303, 0.6417], ["O", 0.3289, 0.4194, 0.7102], ["O", 0.1547, 0.0913, 0.3802], ["Si", 0.4743, 0.5684, 0.7057], ["O", 0.9475, 0.8211, 0.2385], ["O", 0.6534, 0.3823, 0.413], ["O", 0.2292, 0.549, 0.2272], ["O", 0.2396, 0.1045, 0.4656], ["O", 0.222, 0.8461, 0.8309], ["O", 0.9617, 0.6885, 0.568], ["Si", 0.6811, 0.7171, 0.7859], ["O", 0.1001, 0.7923, 0.4276], ["O", 0.5645, 0.7539, 0.3267], ["O", 0.1538, 0.9471, 0.7678], ["B", 0.222, 0.7918, 0.4345], ["O", 0.2583, 0.4987, 0.7768], ["O", 0.0087, 0.108, 0.3073], ["O", 0.4237, 0.7795, 0.2323], ["Si", 0.016, 0.2126, 0.8501], ["O", 0.5453, 0.9197, 0.3759], ["O", 0.4051, 0.8396, 0.5626], ["O", 0.5893, 0.6221, 0.9012], ["B", 0.8109, 0.8255, 0.4079], ["B", 0.1169, 0.8617, 0.7282], ["O", 0.1176, 0.381, 0.8449], ["O", 0.0848, 0.7353, 0.2708], ["B", 0.9846, 0.7988, 0.5397], ["O", 0.5619, 0.3754, 0.6761], ["O", 0.8605, 0.1827, 0.8642], ["O", 0.1856, 0.6168, 0.8306], ["O", 0.2446, 0.1496, 0.5818], ["B", 0.6523, 0.8371, 0.2909], ["O", 0.3372, 0.8938, 0.4121], ["O", 0.1668, 0.6068, 0.6993], ["B", 0.8521, 0.8662, 0.2414], ["O", 0.2254, 0.5083, 0.5058], ["B", 0.1966, 0.0955, 0.4245], ["Si", 0.7392, 0.1883, 0.8333], ["O", 0.8166, 0.292, 0.7875], ["O", 0.779, 0.2632, 0.4598], ["B", 0.682, 0.8933, 0.4689], ["B", 0.3052, 0.5438, 0.3874], ["O", 0.442, 0.6958, 0.7023], ["O", 0.1801, 0.7248, 0.5978], ["O", 0.0217, 0.7214, 0.7305], ["O", 0.8969, 0.5378, 0.4527], ["O", 0.7483, 0.0358, 0.4641], ["O", 0.0967, 0.288, 0.735], ["O", 0.5702, 0.3068, 0.3334], ["O", 0.8432, 0.7202, 0.4065], ["O", 0.4082, 0.6809, 0.3929], ["O", 0.6363, 0.94, 0.2685], ["B", 0.0216, 0.8135, 0.2765], ["B", 0.659, 0.5805, 0.8714], ["B", 0.9882, 0.3445, 0.2643], ["B", 0.4793, 0.9577, 0.41], ["O", 0.0404, 0.5912, 0.3398], ["O", 0.2551, 0.6809, 0.296], ["B", 0.6783, 0.8496, 0.6382], ["O", 0.0284, 0.2591, 0.2427], ["O", 0.3023, 0.4613, 0.3501], ["O", 0.3197, 0.7841, 0.7676], ["O", 0.8131, 0.826, 0.7544], ["Si", 0.522, 0.2325, 0.7039], ["O", 0.4243, 0.6047, 0.5575], ["B", 0.7889, 0.3657, 0.2313], ["B", 0.4216, 0.2049, 0.8002], ["Si", 0.3223, 0.7343, 0.7129], ["O", 0.6629, 0.2521, 0.8656], ["B", 0.0674, 0.1712, 0.2637], ["B", 0.3077, 0.4907, 0.5385], ["O", 0.9695, 0.6005, 0.6435], ["B", 0.6171, 0.3459, 0.8588], ["B", 0.1266, 0.6692, 0.3025], ["O", 0.6676, 0.243, 0.7201], ["B", 0.5499, 0.1572, 0.2453], ["Si", 0.0114, 0.5913, 0.6986], ["B", 0.9755, 0.4475, 0.3431], ["H", 0.1955, 0.1856, 0.2124], ["H", 0.2623, 0.5474, 0.1951], ["H", 0.7902, 0.9906, 0.2149], ["H", 0.8268, 0.5534, 0.2142], ["H", 0.5045, 0.9183, 0.876], ["H", 0.158, 0.16, 0.8927], ["H", 0.3693, 0.8457, 0.9054], ["H", 0.5841, 0.7032, 0.8909]]}, "definitions": "The barrier for holes is the channel's valence edge less the insulator's, and that for electrons is the insulator's conduction edge less the channel's. By our own rule, the glass's valence edge passes over one filled level for every 20 anions, which in oxides usually puts it 0.2 to 0.7 eV under the highest, and with nitrogen can put it further. Its conduction edge passes over up to as many empty levels that are spread over fewer than ten atoms.", "run_times": ["r²SCAN and HSE06 on the channel in our DFT code, 2 runs (3 to 12 atoms): 8 to 30 s each on 16 vCPUs (AMD EPYC, Intel Xeon).", "melt, quench and vibrations of the glass with PET-MAD, 6 runs (130 atoms): 3,027 to 3,882 s each on 4 vCPUs (AMD EPYC).", "r²SCAN relaxation of the glass in our DFT code, 6 runs (130 atoms): 197 to 810 s each on 16 vCPUs (AMD EPYC, Intel Xeon).", "levels of the glass in our DFT code, once with HSE06 and twice with dielectric-dependent PBE0, 6 runs (130 atoms): 247 to 446 s each on 16 vCPUs (AMD EPYC).", "melt and quench of the film with PET-MAD, 16 runs (155 atoms): 1,628 to 8,226 s each on 4 vCPUs (AMD EPYC, Intel Xeon).", "relaxation of the sheet on the film with PET-MAD and D3, 16 runs (191 atoms): 598 to 1,290 s each on 4 vCPUs (AMD EPYC).", "r²SCAN+rVV10 relaxation of the stack in our DFT code, 16 runs (191 atoms): 66 to 151 s each on 16 vCPUs (AMD EPYC, Intel Xeon)."]}